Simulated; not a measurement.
{"formula": "TaVO5", "space_group": "Pnma", "property": "elastic stiffness", "method": {"name": "r²SCAN, from the stresses under strains of about 1% with the atoms relaxed, at 0 K", "program": "dft", "known_error": "In our tests of r²SCAN on semiconductors and insulators without moments, the bulk modulus was typically 6% from the measured one (167 crystals), and the shear modulus 4%, mostly too high (57)."}, "notes": ["The constants are the independent ones, in Voigt's notation, with x along a and y in the plane of a and b.", "The first three moduli are a polycrystal's, as Hill's means of Reuss's and Voigt's bounds, and they give the sound speeds and the Debye temperature. The hydrostatic bulk modulus is a single crystal's, in the limit of zero pressure. The minimum conductivity is Cahill's estimate of what vibrations alone would carry in the same solid fully disordered, at high temperature, and isn't the crystal's.", "An elastically stable crystal can still have unstable vibrations.", "The values leave out spin–orbit coupling.", "The remaining notes are on the crystal's structure and ground state.", "In our tests on thirteen oxides of pentavalent V, the gap in r²SCAN was from 13% narrower than the measured one to 30% wider, and more often wider."], "values": {"bulk_modulus_GPa": 124, "shear_modulus_GPa": 47.6, "young_modulus_GPa": 127, "poisson_ratio": 0.33, "elastically_stable": true, "elastic_constants_GPa": {"C11": 197, "C12": 85.6, "C13": 94.9, "C22": 202, "C23": 96.7, "C33": 164, "C44": 66.4, "C55": 46.5, "C66": 36.3}, "density_g_per_cm3": 4.5, "hydrostatic_bulk_modulus_GPa": 123, "bulk_modulus_bounds_GPa": [123, 124], "shear_modulus_bounds_GPa": [46.4, 48.9], "universal_anisotropy_index": 0.28, "bulk_over_shear_modulus": 2.6, "young_moduli_along_x_y_z_GPa": [136, 139, 99.5], "linear_compressibilities_along_x_y_z_per_TPa": [2.49, 2.32, 3.29], "longitudinal_sound_speed_km_per_s": 6.45, "transverse_sound_speed_km_per_s": 3.25, "mean_sound_speed_km_per_s": 3.65, "debye_temperature_K": 427, "minimum_lattice_thermal_conductivity_W_per_m_K": 1.1}, "structure": {"cell": {"a": 11.896, "b": 5.549, "c": 6.975}, "sites": [["Ta", "4c", 0.0586, 0.25, 0.1573], ["V", "4c", 0.3456, 0.25, 0.9701], ["O", "4a", 0, 0, 0], ["O", "4c", 0.2046, 0.25, 0.0276], ["O", "4c", 0.4233, 0.25, 0.1767], ["O", "8d", 0.1238, -0.0006, 0.3417]], "relaxed_in": "r²SCAN", "starting_structure": "a measured one from the Crystallography Open Database"}, "ground_state": {"method": "r²SCAN", "program": "dft", "energy_above_hull_meV_per_atom": 0, "magnetic_order": "none"}, "run_times": {"this_property": ["r²SCAN relaxation in a fixed cell for the elastic constants, 7 runs (28 atoms, 48 k-points): from 40 s (5 steps) to 80 s (6 steps) on 16 vCPUs (AMD EPYC), summing to 6.5 min."]}}